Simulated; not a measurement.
{"formula": "HgTiO3", "space_group": "R-3c", "property": "Seebeck coefficient against doping and temperature", "of": {"carriers": "holes"}, "method": {"name": "Boltzmann equation at a constant relaxation time, on HSE06's bands with spin–orbit coupling, as our own script fitted them to its levels and r²SCAN's", "program": "The DFT code and BoltzTraP2 26.3.1", "known_error": "In our only tests with gaps over 1 eV in r²SCAN, on three oxides and TiCoSb, whose gaps reach 2.2 eV, it fell short of all 14 measured coefficients, typically by a third."}, "notes": ["BoltzTraP2 interpolated the bands from 70 k-points that symmetry leaves distinct, and misses further points near the edges by about 1 meV.", "Each mass is that of one parabolic band with as many holes and the same conductivity or Seebeck coefficient.", "The values without an axis are for grains of all orientations side by side.", "While one sign of carrier conducts, the coefficient depends on how the relaxation time changes with energy, and not on its length. The second set of values has scattering in proportion to the density of states, which in doped crystals missed measurements by more, nearly always falling short, and sometimes had the wrong sign.", "Doping only moves the Fermi level in the static crystal's bands, which is crude at 10²¹ per cm³. Phonon drag and polarons are left out, and whether the crystal can be so doped or so heated isn't calculated.", "The remaining notes are on the crystal's structure and ground state.", "The measured crystal that matches it was made under high pressure, and may be only metastable at normal pressure.", "A real form can lie above another if it is made at high pressure or temperature. DFT can also misrank two forms, as r²SCAN puts rutile above anatase, and hcp Co above bcc.", "The gap in r²SCAN is typically 20 to 30% too narrow, by our tests."], "structure": {"cell": {"a": 5.385, "c": 13.64}, "sites": [["Hg", "6a", 0, 0, 0.25], ["Ti", "6b", 0, 0, 0], ["O", "18e", 0.4166, 0, 0.25]], "relaxed_in": "r²SCAN", "starting_structure": "a measured one from the Crystallography Open Database"}, "values": {"net_doping_per_cm3": [1e+18, 1e+19, 1e+20, 1e+21], "seebeck_coefficient_microvolt_per_K": {"300 K": [632, 435, 242, 97], "600 K": [736, 538, 342, 165], "900 K": [794, 596, 398, 210]}, "seebeck_coefficient_with_scattering_by_density_of_states_microvolt_per_K": {"300 K": [581, 384, 194, 45], "600 K": [667, 469, 273, 101], "900 K": [721, 523, 326, 141]}, "seebeck_coefficient_by_axis_microvolt_per_K": {"a": {"300 K": [632, 434, 241, 97], "600 K": [734, 536, 340, 162], "900 K": [788, 590, 392, 202]}, "c": {"300 K": [635, 437, 244, 96], "600 K": [741, 543, 347, 173], "900 K": [808, 610, 413, 227]}}, "conductivity_over_relaxation_time_1e18_per_ohm_m_s": {"300 K": [0.011, 0.11, 1.1, 11], "600 K": [0.011, 0.11, 1.1, 11], "900 K": [0.01, 0.1, 1.0, 9.8]}, "conductivity_over_relaxation_time_by_axis_1e18_per_ohm_m_s": {"a": {"300 K": [0.011, 0.11, 1.1, 12], "600 K": [0.011, 0.12, 1.1, 11], "900 K": [0.011, 0.11, 1.1, 10]}, "c": {"300 K": [0.0088, 0.088, 0.9, 9.3], "600 K": [0.0092, 0.092, 0.92, 9.2], "900 K": [0.009, 0.09, 0.9, 8.9]}}, "fermi_level_below_the_valence_band_top_eV": {"300 K": [-0.12, -0.06, 0.0, 0.12], "600 K": [-0.3, -0.19, -0.06, 0.09], "900 K": [-0.51, -0.33, -0.15, 0.05]}, "conductivity_mass_in_electron_masses": {"300 K": [2.7, 2.7, 2.6, 2.6], "600 K": [2.6, 2.6, 2.6, 2.6], "900 K": [2.8, 2.8, 2.8, 2.9]}, "seebeck_mass_in_electron_masses": {"300 K": [2.9, 2.9, 3.0, 3.5], "600 K": [3.3, 3.3, 3.3, 3.5], "900 K": [3.4, 3.4, 3.4, 3.5]}, "highest_power_factor_over_relaxation_time_1e10_W_per_m_K2_s": {"300 K": 10, "600 K": 29, "900 K": 43}, "doping_at_that_power_factor_per_cm3": {"300 K": 1e+21, "600 K": 1e+21, "900 K": 1e+21}, "seebeck_coefficient_at_that_power_factor_microvolt_per_K": {"300 K": 97, "600 K": 165, "900 K": 210}, "with_a_coefficient_of_at_least_100_microvolt_per_K": {"highest_power_factor_over_relaxation_time_1e10_W_per_m_K2_s": {"300 K": 10}, "doping_at_that_power_factor_per_cm3": {"300 K": 9e+20}, "seebeck_coefficient_at_that_power_factor_microvolt_per_K": {"300 K": 102}}, "gap_of_these_bands_eV": 2.73}, "ground_state": {"method": "r²SCAN", "program": "dft", "energy_above_hull_meV_per_atom": 73, "magnetic_order": "none"}, "notes_on_the_results": {"notes": ["The bands are r²SCAN's, corrected by a fit to HSE06's own levels at 52 k-points. Near the edges the fit misses a point that is left out of it by about 2 meV, on average.", "The bands have a gap of 2.73 eV, against a gap of 1.75 eV in r²SCAN with spin–orbit coupling.", "Within 0.3 eV of their top, the valence bands have maxima at Γ (one valley) and at Γ (one valley, 0.12 eV lower).", "The highest power factor is sought among the dopings of 10¹⁷ to 10²¹ per cm³ that give the coefficient the carriers' own sign, and leave the Fermi level within 0.5 eV of the gap. At 300, 600 and 900 K it is still rising at one of those limits. At 300 K its coefficient is under 100 μV/K in size, so the carriers' own conduction of heat would leave a poor thermoelectric.", "The remaining notes are on the crystal's structure and ground state.", "Another structure of this formula, one built by analogy with a form of CdTiO₃, in space group R-3, lies 19 meV per atom below the crystal."]}, "run_times": {"this_property": ["r²SCAN+SOC single point with band energies, 2 runs (10 atoms, 108 k-points): 7 s (bands at 37 k-points) and 14 s (bands at 44 k-points) on 16 vCPUs (Intel Xeon).", "r²SCAN+SOC single point with band energies, 2 runs (10 atoms, 108 k-points): 15 s (bands at 6 k-points) and 21 s (bands at 13 k-points) on 4 vCPUs (Intel Xeon).", "Gaussian-process model of a hybrid's correction to the bands, 3 runs: 1 to 2 s each on 4 vCPUs (Intel Xeon), summing to 4 s.", "HSE06+SOC single point with band energies, 2 runs (10 atoms, 3×3×3 k-mesh, light settings): 52 s (bands at 20 k-points) and 1.8 min (bands at 26 k-points) on 16 vCPUs (Intel Xeon).", "BoltzTraP2, band interpolation and Boltzmann transport (10 atoms, 10 bands, 70 irreducible k-points): 12 s on 4 vCPUs (Intel Xeon).", "BoltzTraP2, band interpolation and search for valleys (10 atoms, 10 bands, 70 irreducible k-points): 3 s on 4 vCPUs (Intel Xeon).", "Together these used 52 vCPU-minutes."]}}